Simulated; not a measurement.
{"formula": "La6AgAl5", "space_group": "Cmmm", "property": "electric field gradients and quadrupole couplings", "method": {"name": "r²SCAN", "program": "dft", "known_error": "In our tests on 74 crystals, 83 quadrupole couplings of various elements lay typically 10% from the measured ones, and within 25% four times in five, though small ones can be far off."}, "notes": ["The gradients are for atoms at rest. Vzz is the tensor's principal value of largest size. A coupling is the size of eQVzz/h, for the isotope's tabulated quadrupole moment Q (Stone, IAEA, INDC(NDS)-0833, 2021). A site's number counts its element's sites in the structure's order."], "caution": "Some of these results are doubtful; see the notes after them.", "values": {"sites": {"La1": {"Vzz_1e21_V_per_m2": -0.54, "asymmetry": 0.93, "isotope": "139La", "quadrupole_coupling_size_MHz": 2.68, "highest_NQR_line_MHz": 0.52}, "La2": {"Vzz_1e21_V_per_m2": -1.1, "asymmetry": 0.22, "isotope": "139La", "quadrupole_coupling_size_MHz": 5.48, "highest_NQR_line_MHz": 1.17}, "Ag": {"Vzz_1e21_V_per_m2": null}, "Al1": {"Vzz_1e21_V_per_m2": -1.51, "asymmetry": 0.2, "Vzz_axis": "along c", "isotope": "27Al", "quadrupole_coupling_size_MHz": 5.34, "highest_NQR_line_MHz": 1.59}, "Al2": {"Vzz_1e21_V_per_m2": 0.6, "asymmetry": 0.28, "Vzz_axis": "along c", "isotope": "27Al", "quadrupole_coupling_size_MHz": 2.12, "highest_NQR_line_MHz": 0.627}, "Al3": {"Vzz_1e21_V_per_m2": -0.27, "asymmetry": 0.37, "Vzz_axis": "along c", "isotope": "27Al", "quadrupole_coupling_size_MHz": 0.941, "highest_NQR_line_MHz": 0.275}}}, "structure": {"cell": {"a": 5.392, "b": 16.193, "c": 7.687}, "sites": [["La", "4k", 0, 0, 0.2494], ["La", "8n", 0, 0.3341, 0.2511], ["Ag", "2b", 0.5, 0, 0], ["Al", "2c", 0.5, 0, 0.5], ["Al", "4i", 0, 0.1665, 0], ["Al", "4j", 0, 0.1663, 0.5]], "relaxed_in": "r²SCAN", "starting_structure": "a guess, made by putting other elements into a known structure and scaling its cell"}, "ground_state": {"method": "r²SCAN", "program": "dft", "energy_above_hull_meV_per_atom": 87, "magnetic_order": "none"}, "notes_on_the_results": {"notes": ["In 10²¹ V/m², Vzz comes out as −0.34 (asymmetry 0.34) at Ag. That isn't given as a value, since it changes much with the k-points.", "By Löwdin's projections, Al1's p orbital along the axis of Vzz holds 0.84 electrons, and the two across it 0.69 each on average; Al2's p orbital along the axis of Vzz holds 0.69 electrons, and the two across it 0.76 each on average; Al3's p orbital along the axis of Vzz holds 0.72 electrons, and the two across it 0.70 each on average. These counts move charge from anions to cations, so they compare only between sites with like neighbours, and to about 0.03 electron. In our tests an imbalance of under 0.2 electron followed the gradient poorly.", "At La1 and La2, a coarser mesh of k-points may change the gradient by up to a quarter, or by 0.04 × 10²¹ V/m² where it is small.", "Where the asymmetry is near 1, Vzz's sign and axis say little."]}, "run_times": {"this_property": ["r²SCAN single point with electric field gradients, 2 runs (12 atoms): 9 s (270 k-points) and 15 s (560 k-points) on 16 vCPUs (AMD EPYC).", "r²SCAN single point (12 atoms, 270 k-points): 14 s on 16 vCPUs (Intel Xeon).", "Together these used 10 vCPU-minutes."]}}